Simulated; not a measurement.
{"formula": "TaMoPt6", "space_group": "Pmm2", "property": "electric field gradients and quadrupole couplings", "method": {"name": "r²SCAN", "program": "dft", "known_error": "These runs use's own PAW data, which differ from the ground state's."}, "notes": ["The gradients are for atoms at rest. Vzz is the tensor's principal value of largest size. A coupling is the size of eQVzz/h, for the isotope's tabulated quadrupole moment Q (Stone, IAEA, INDC(NDS)-0833, 2021). A site's number counts its element's sites in the structure's order.", "Spin–orbit coupling is left out, which can move the gradients at and beside Ta and Pt. In our tests it moved some heavy elements' by next to nothing, and Bi's in Bi₂Se₃ by over half."], "caution": "Some of these results are doubtful; see the notes after them.", "structure": {"cell": {"a": 4.577, "b": 5.522, "c": 4.873}, "sites": [["Ta", "1a", 0, 0, 0], ["Mo", "1d", 0.5, 0.5, 0.3208], ["Pt", "1b", 0, 0.5, 0.0128], ["Pt", "1c", 0.5, 0, 0.3166], ["Pt", "2g", 0, 0.253, 0.4968], ["Pt", "2h", 0.5, 0.2523, 0.8239]], "relaxed_in": "r²SCAN", "starting_structure": "a guess, made by putting other elements into another crystal's structure, and relaxing or resizing it with learned potentials"}, "values": {"sites": {"Ta": {"Vzz_1e21_V_per_m2": 8.79, "asymmetry": 0.06, "isotope": "181Ta", "quadrupole_coupling_size_MHz": 674, "highest_NQR_line_MHz": 144}, "Mo": {"Vzz_1e21_V_per_m2": -2.25, "asymmetry": 0.67, "isotope": "95Mo", "quadrupole_coupling_size_MHz": 1.2, "highest_NQR_line_MHz": 0.335}, "Pt1": {"Vzz_1e21_V_per_m2": 13.2, "asymmetry": 0.72, "Vzz_axis": "along b (towards a neighbouring Ta)"}, "Pt2": {"Vzz_1e21_V_per_m2": 7.33, "asymmetry": 0.61, "Vzz_axis": "along b (towards a neighbouring Mo)"}, "Pt3": {"Vzz_1e21_V_per_m2": -5.4, "asymmetry": 0.16, "Vzz_axis": "along its bonds to Pt and Ta"}, "Pt4": {"Vzz_1e21_V_per_m2": 1.39, "asymmetry": 0.79, "Vzz_axis": "at 41° to its shortest bond (to Pt)"}}}, "ground_state": {"method": "r²SCAN", "program": "dft", "energy_above_hull_meV_per_atom": 13, "magnetic_order": "none"}, "notes_on_the_results": {"notes": ["At Pt4, a coarser mesh of k-points changes the gradient by 6%.", "By Löwdin's projections in the DFT code, Pt1's d orbitals hold 8.93 electrons, and dxy + dx²−y² − (dxz + dyz)/2 − dz² is +0.02, with z along the axis of Vzz; Pt2's d orbitals hold 8.93 electrons, and dxy + dx²−y² − (dxz + dyz)/2 − dz² is +0.06, with z along the axis of Vzz; Pt3's d orbitals hold 8.91 electrons, and dxy + dx²−y² − (dxz + dyz)/2 − dz² is +0.01, with z along the axis of Vzz. These counts move charge from anions to cations, so they compare only between sites with like neighbours, and to about 0.03 electron. A positive imbalance makes Vzz more positive, but uneven p orbitals, which aren't counted, often outweigh it.", "The gradient at Pt1, Pt2, Pt3 and Pt4 is what is left of large parts that cancel.", "At Ta and Mo, a coarser mesh of k-points may change the gradient by up to a quarter, or by 0.04 × 10²¹ V/m² where it is small.", "We haven't compared a gradient at Pt1, Pt2, Pt3 and Pt4 with measurement, so the known error doesn't cover it."]}, "run_times": {"this_property": ["r²SCAN single point with electric field gradients (8 atoms, 3,120 k-points): 6.8 min on 4 vCPUs (Intel Xeon).", "r²SCAN single point with electric field gradients on a coarser k-mesh as a check (8 atoms, 1,440 k-points): 5.6 min on 4 vCPUs (Intel Xeon).", "r²SCAN single point (8 atoms, 756 k-points): 50 s on 4 vCPUs (AMD EPYC).", "Together these used 53 vCPU-minutes."]}}